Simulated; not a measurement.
{"formula": "Cu2InAlSe4", "space_group": "I-4", "property": "point defect", "of": {"defect": "Se vacancy"}, "method": {"name": "r²SCAN supercell at one k-point, searched from several starting structures in PBEsol, corrected for its size, and set against HSE06's band edges", "program": "VASP 6.6.1, with our DFT code for the band edges and the permittivity, and pydefect 0.10.1 for the correction", "known_error": "Seven anion vacancies' levels were 0.6 eV from measured ones on average; formation energies were 0.5 eV off for Schottky and Frenkel pairs, nearly all in halides, and a like calculation of neutral oxygen vacancies was 0.8 eV off."}, "notes": ["Charges from +2 to −2 were calculated, in a supercell of 48 atoms whose images lie 10.7 Å apart. There, at one mean-value k-point, away from Γ, VASP relaxed 14 defect structures with PBEsol, and then, with r²SCAN, the best at each charge that the defect held. A relaxation stops, often at its first step in the second functional, once it is predicted to gain under 4 meV more in the first or 8 meV in the second, and that gain is counted. One that runs out of steps may have up to 50 meV left. The size correction (after Kumagai and Oba) uses a static permittivity of 10.8 to 11.3 by axis.", "The remaining notes are on the crystal's structure and ground state.", "r²SCAN puts Cu's and Ag's filled d levels too high, so such a compound's gap is typically 0.6 to 1.1 eV too narrow, and can close."], "caution": "Some of these results are doubtful; see the notes after them.", "structure": {"cell": {"a": 5.697, "c": 11.364}, "sites": [["Cu", "2a", 0, 0, 0], ["Cu", "2c", 0, 0.5, 0.25], ["In", "2b", 0, 0, 0.5], ["Al", "2d", 0, 0.5, 0.75], ["Se", "8g", 0.2337, 0.2368, 0.8681]], "relaxed_in": "r²SCAN", "starting_structure": "a calculated one from the Materials Project"}, "values": {"host_band_gap_eV": 1.47, "stable_charges": [2, 0], "transition_levels": [{"charges": "+2/0", "above_valence_band_eV": 0.26, "below_conduction_band_eV": 1.21}], "formation_energy_with_fermi_level_at_valence_band_top_eV": {"+2": 1.36, "+1": 2.48, "0": 1.88, "-1": 3.7, "-2": 5.14}, "formation_energy_with_fermi_level_in_mid_gap_eV": 1.88, "growth_for_these_energies": {"favours_the_defect": "most", "chemical_potentials_from_elements_at_0_K_eV": {"Se": -0.87}, "in_equilibrium_with": ["elemental Cu", "solid CuInSe₂ from the Materials Project", "solid InSe from the Materials Project"]}, "opposite_growth": {"chemical_potentials_from_elements_at_0_K_eV": {"Se": 0.0}, "in_equilibrium_with": ["elemental Se"], "adds_to_formation_energy_eV": 0.87}}, "ground_state": {"method": "r²SCAN", "program": "our DFT code", "energy_above_hull_meV_per_atom": 4, "magnetic_order": "none"}, "notes_on_the_results": {"notes": ["Aligned by the mean electrostatic potential, HSE06's valence-band top lies 0.64 eV below r²SCAN's, and its conduction-band bottom 0.13 eV above r²SCAN's, whose gap is 0.70 eV with the supercell's settings. Unless it is said below, a deep level stays put while those edges move, so its depth changes by that edge's shift.", "The level (+2/0) takes more than one electron at once (negative U), and there the charge +1 lies 0.86 eV higher. No negative state was found to be stable in the gap (though the crossing (0/−2) lies only 0.16 eV inside the conduction band).", "At a charge of +2, one In atom nearby moves 1.0 Å away from the site, and then has 3 Se at 2.54 to 2.59 Å and 1 Cu at 2.99 Å. At a charge of 0, its nearest Al (at first 2.41 Å away) moves about 0.15 Å inwards, its 2 nearest Cu (at first 2.43 Å away) move about 0.55 Å outwards, and its nearest In (at first 2.61 Å away) moves about 0.75 Å inwards.", "At a charge of −2 it or the atoms near it can rearrange, but the best such structure that was found misses being stable by 0.33 eV where it comes nearest: one Cu atom nearby moves 1.4 Å towards the site, and then has 1 Al at 2.38 Å, 1 Cu at 2.58 Å, 2 Se at 2.73 to 2.76 Å and 1 In at 2.85 Å, while one other Cu atom moves 0.7 Å towards the site.", "These energies put the crystal 4 meV per atom above its competing phases of other formulas, which is within the functional's error, so it is taken as level with them, which narrows the chemical potentials' range or fixes them.", "That near the valence-band top, and at so high a charge, (+2/0) may not lie in the gap at all, given the error of the correction for the cell's size.", "The level (+2/0) lies inside r²SCAN's own valence band, and would leave the gap if it moved with that edge to HSE06's. Only the nearest neighbours are listed, so longer bonds may be left out."]}, "run_times": {"this_property": ["Our DFT code, r²SCAN single point (8 atoms, 4×4×4 k-mesh): 9 s on 4 vCPUs (Intel Xeon Platinum 8488C).", "Our DFT code, HSE06 single point (8 atoms, 75 k-points): 30 s on 16 vCPUs (Intel Xeon).", "Our DFT code, r²SCAN single point with band energies (8 atoms, 5×5×5 k-mesh, bands at 4 k-points): 11 s on 4 vCPUs (Intel Xeon 6975P-C).", "Our DFT code, r²SCAN DFPT Γ-point phonons, permittivity and Born charges with their ground state (8 atoms, 200 k-points, further k-points of its own for the field's response): 2.2 min on 16 vCPUs (AMD EPYC).", "pydefect, finite-size charge corrections, 14 runs: 2 to 3 s each on 4 vCPUs, summing to 31 s.", "Its runs, timed or not, include those on the perfect crystal, and any on an element, but not those behind its hull of competing phases."]}}